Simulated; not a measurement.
{"formula": "NaPbMoF6", "space_group": "P-31c", "property": "magnetic ordering temperature, exchange couplings and magnons", "method": {"name": "r²SCAN+U (U = 2.7 eV on Mo) fit to collinear orders' energies, with a classical Monte Carlo", "program": "The DFT code and UppASD 6.0.2", "known_error": "On oxides and fluorides with a U it was mostly too low, and came within a quarter of the measured ordering temperature for 7 of 9 in our first test but only 1 of 11 in a second, where it gave 0.1 to 2 times the measured one, and it was far too high for a ferromagnetic iodide."}, "notes": ["These values belong to the calculated collinear order, which may well not be the real one, and another order would have others.", "The couplings are from the energies of collinear orders, with the relaxed crystal held. 10 runs were made, in cells of up to 36 atoms. The k-meshes have 16 to 48 points.", "The magnons are from linear spin-wave theory without anisotropy.", "The Curie–Weiss temperature is much rougher than an ordering temperature, and can have the wrong sign where couplings compete.", "A coupling's neighbours are the number of such pairs that an atom of its first site has, on average.", "With the same couplings, quantum spins S would have mean-field and Curie–Weiss temperatures (S + 1)/S times as large as these classical ones.", "With a U the couplings and magnons may still be too strong. Classical spins order too low, which can hide that in the temperature.", "The values leave out spin–orbit coupling.", "The remaining notes are on the crystal's structure and ground state.", "The gap in r²SCAN+U may be too narrow, but a U on Mo or W can also open a gap in a crystal that is really a metal.", "r²SCAN+U can choose the wrong magnetic order, or give one to a crystal that really has none."], "caution": "The crystal's structure or ground state is in some doubt; see the notes after the results.", "structure": {"cell": {"a": 5.721, "c": 10.18}, "sites": [["Na", "2c", "1/3", "2/3", 0.25], ["Pb", "2b", 0, 0, 0], ["Mo", "2d", "2/3", "1/3", 0.25], ["F", "12i", 0.027, 0.367, 0.639]], "relaxed_in": "r²SCAN+U (U = 2.7 eV on Mo)", "starting_structure": "a calculated one from the Alexandria database"}, "values": {"curie_temperature_K": 1.3, "mean_field_temperature_K": 1.6, "curie_weiss_temperature_K": 1.6, "model_keeps_the_order": true, "magnon_bandwidth_meV": 0.37, "spin_wave_stiffness_meV_Å2": 2.0, "exchange_stiffness_pJ_per_m": 0.02, "mean_spins_with_what_they_induce_μB": {"Mo": 3.0}, "chief_couplings": [{"pair": "Mo–Mo", "distance_Å": 5.72, "neighbours": 6, "J_meV": 0.03}, {"pair": "Mo–Mo", "distance_Å": 6.07, "neighbours": 6, "J_meV": 0.02}, {"pair": "Mo–Mo", "distance_Å": 8.34, "neighbours": 6, "J_meV": 0.02}]}, "ground_state": {"method": "r²SCAN+U", "program": "dft", "energy_above_hull_meV_per_atom": 7, "magnetic_order": "ferromagnetic", "kind_of_order_is_decided_in_this_method": false}, "notes_on_the_results": {"notes": ["They are fitted to E = −Σ J e·e over pairs of unit vectors, so a positive J favours parallel spins. There are 3 couplings, out to 8.3 Å, which take in those of longer bonds. The fit misses the energies by 0.00 meV per spin, where those energies span 0.28 meV per spin.", "All of one atom's couplings add up to: Mo +0.41 meV.", "In the model this order is stable against every small turn, so no spiral, canting or other order lies lower.", "The remaining notes are on the crystal's structure and ground state.", "The magnetic order is undecided, since the lowest states are too close to rank with confidence.", "The gap depends on the order: in r²SCAN+U and on the same k-points, another state, with opposed spins and no net moment, has a gap that is 0.22 eV wider."]}, "run_times": {"this_property": ["r²SCAN+U single point, 2 runs (18 atoms, 48 k-points, spin-polarised): 15 to 37 s each on 4 vCPUs (Intel Xeon).", "r²SCAN+U single point, 8 runs (36 atoms, spin-polarised): from 8 s to 22 s (both of those: 16 k-points) on 16 vCPUs, summing to 1.9 min.", "UppASD, classical Heisenberg Monte Carlo temperature scan with the model's ground state and spin waves (2 spins and 18 couplings per cell, supercells of some thousands of spins): 24 s on 16 vCPUs (AMD EPYC).", "Together these used 41 vCPU-minutes."]}}